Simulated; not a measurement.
{"formula": "SrRuZn3", "space_group": "Pm-3m", "property": "orbital make-up of the electronic states", "method": {"name": "r²SCAN, with Löwdin's projections of the states", "program": "our DFT code", "known_error": "In our tests on 61 crystals, our DFT code and VASP agreed within 0.05 eV on a centre and 1 point on a share nine times in ten, but another choice of orbitals often changes a share by 10 to 60% of itself, and typically moves a centre by 0.1 eV, or by 0.3 for an early metal's d and 0.7 for a metal's p."}, "notes": ["Our DFT code projects the states on free atoms' orbitals, made orthogonal by Löwdin's method, and our own script averages over energy, so counts and shares are approximate.", "A shell's centre is the mean energy of the middle 80% of its filled states, over all its element's atoms, and its marks are the means around their 10% and 90% points. Its count includes its share of the bonds, so a formally empty shell has one too.", "In our tests against measurement (in arXiv:1505.05245 and arXiv:2007.11150), r²SCAN put the d states of Zn and Cd 1.6 to 3.2 eV too high.", "Energies are from the Fermi level, and states are counted down to −12 eV, or −17 for Zn 3d. A shell may have gaps between its marks, so its centre is a mean and needn't be a level. Weight in a distant band can pull a mark far out, and the centre too.", "Densities of states are of both spins, and are converged to about 5%, except beside narrow peaks and in dips. Those at the Fermi level are averaged over about 0.1 eV, so beside a steep edge they take in its tail.", "The empty d shell of Sr is projected on for the shares, and not for the counts.", "The d shell of Sr is wide enough to take in part of the neighbours' states, so its weight at the Fermi level can be too high."], "caution": "Some of these results are doubtful; see the notes after them.", "structure": {"cell": {"a": 4.791}, "sites": [["Sr", "1a", 0, 0, 0], ["Ru", "1b", 0.5, 0.5, 0.5], ["Zn", "3c", 0, 0.5, 0.5]], "relaxed_in": "r²SCAN", "starting_structure": "a calculated one from the Alexandria database"}, "values": {"filled_shells": {"Ru 4d": {"electrons_per_atom": 8.4, "centre_eV": -1.76, "lower_mark_eV": -4.2, "upper_mark_eV": -0.8}, "Zn 3d": {"electrons_per_atom": 10.0, "centre_eV": -6.88, "lower_mark_eV": -7.2, "upper_mark_eV": -6.7}}, "states_at_the_fermi_level_per_eV_per_atom": 0.35, "mean_states_per_eV_per_atom_in_ranges_from_the_fermi_level": {"−1.5 to 0 eV": 0.72, "−0.3 to 0 eV": 0.31, "0 to 0.3 eV": 0.38, "0 to 1.5 eV": 0.4}, "shares_at_the_fermi_level_percent": {"Sr 4d": 24, "Ru 4d": 22, "Zn 3d": 2, "the rest": 52}, "states_at_the_fermi_level_per_eV_per_atom_of_its_element": {"Sr 4d": 0.43, "Ru 4d": 0.38, "Zn 3d": 0.012}}, "ground_state": {"method": "r²SCAN", "program": "our DFT code", "energy_above_hull_meV_per_atom": 69, "magnetic_order": "none"}, "notes_on_the_results": {"notes": ["Within 1.5 eV of the Fermi level the density of states, per eV and atom and averaged over about 0.1 eV, is highest (1.47) at −1.35 eV. It stays above half of that from −2.08 to −0.88 eV, which reaches beyond those 1.5 eV. Within 1.5 eV of the Fermi level it is lowest (0.20) at +0.85 eV.", "The rest of the states lies in shells that aren't named, such as most elements' outer s, or in no orbital, as between the atoms. At the Fermi level it is so large that the named shells are a poor description. Most metals' empty p shells aren't projected on, so their neighbours' counts and shares take in part of that weight."]}, "run_times": {"this_property": ["Our DFT code, r²SCAN single point with density of states, 2 runs (5 atoms, 8×8×8 k-mesh, 14×14×14 k-mesh for the density of states): 10 to 21 s each on 4 vCPUs.", "Of these, the runs added for the analysis of the shells (methods run: r²SCAN) used 40 vCPU-seconds.", "Of these, the runs added for the analysis of the Fermi level (methods run: r²SCAN) used 84 vCPU-seconds.", "A calculation may also rest on runs that weren't added for it."]}}